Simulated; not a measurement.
{"formula": "RbPSe2S", "space_group": "Immm", "property": "relaxed structure and formation energy", "method": {"name": "r²SCAN+rVV10", "program": "dft"}, "notes": ["A learned potential took the relaxation's first steps, and DFT finished it. No distortion of lower symmetry was looked for, except any that an order of spins or orbitals brings, so the crystal may be unstable against one.", "The hull is built from a list of measured and predicted phases of these elements, in the same method. Most of those were relaxed by a learned potential and then loosely by DFT, which in a few left the potential's cell as it was.", "Our list of phases has no other structure of this formula, so none was compared.", "The gap in r²SCAN+rVV10 is typically 20 to 30% too narrow, by our tests."], "values": {"formation_energy_eV_per_atom": -0.69, "energy_above_hull_meV_per_atom": 13, "cohesive_energy_eV_per_atom": 3.26, "band_gap_eV": 1.35, "gap_is_direct": false, "least_direct_gap_eV": 1.37, "density_g_per_cm3": 3.5, "volume_Å3_per_atom": 29.06, "magnetic_order": "none", "dimensions_of_bonding": 3, "is_polar": false, "nearest_neighbours_Å": {"P–Se": 2.13, "P–S": 2.15, "Rb–Se": 3.61}, "neighbours": {"Rb": "8 Se (4 at 3.61 and 4 at 3.72 Å) and 2 S at 3.63 Å", "P": "2 Se at 2.13 Å and 2 S at 2.15 Å", "Se": "1 P at 2.13 Å and 4 Rb (2 at 3.61 and 2 at 3.72 Å)", "S": "2 P at 2.15 Å (87° apart) and 2 Rb at 3.63 Å"}, "shortest_distances_of_other_pairs_Å": {"Rb–P": 3.94}, "lowest_mixture_of_other_formulas": [{"formula": "RbPSe3", "space_group": "P3_121", "share_of_atoms": 0.667, "formation_energy_eV_per_atom": -0.645, "structure_is_from": "the Materials Project"}, {"formula": "Rb2P2S6", "space_group": "Immm", "share_of_atoms": 0.333, "formation_energy_eV_per_atom": -0.821, "structure_is_from": "the Materials Project"}], "energy_above_that_mixture_meV_per_atom": 13}, "structure": {"cell": {"a": 7.191, "b": 8.583, "c": 9.417}, "sites": [["Rb", "4g", 0, 0.2641, 0], ["P", "4i", 0, 0, 0.3427], ["Se", "8m", 0.2539, 0, 0.2263], ["S", "4h", 0, 0.1819, 0.5]], "relaxed_in": "r²SCAN+rVV10", "before_relaxation": {"source": "a calculated one, made by putting other elements into a structure from the Materials Project or the Crystallography Open Database and relaxing it with the learned potential PET-OMat", "space_group": "Immm", "cell": {"a": 7.471, "b": 9.325, "c": 9.584}, "sites": [["Rb", "4g", 0, 0.2577, 0], ["P", "4i", 0, 0, 0.3448], ["Se", "8m", 0.2466, 0, 0.229], ["S", "4h", 0, 0.168, 0.5]]}}, "notes_on_the_results": {"notes": ["Through its 2 Se and 2 S, P shares an edge with 1 P. That count leaves out Rb.", "The formation energy is relative to bcc Rb, black P (measured enthalpies usually start from red P or else from white P, which lies higher), trigonal Se and orthorhombic S₈.", "No moments survive from a start with parallel spins.", "The band gap is indirect, from a point near k = (0, 0, 0.33) to the zone-boundary point k = (0, 0.5, 0.5). The least direct gap lies at the zone-boundary point k = (0, 0.5, 0.5). Here k is in the reciprocal axes of the conventional cell."], "on_the_method": {"known_error": "On compounds with a large volume per atom in our tests, it missed measured formation enthalpies by 0.06 eV per atom and volumes by 1.7% on average. Its competing phases and elements may have used any of our builds. Put on one zero, their energies agreed within 0.13 meV per atom in nine of ten, but about one magnetic run in fifty ended in another state."}}, "run_times": {"relaxation_and_ground_state": ["The learned potential PET-MAD, first guess at the structure, which DFT may not use (10 atoms): 19 s on 4 vCPUs (Intel Xeon).", "r²SCAN+rVV10 single point, 2 runs (10 atoms): 16 s (32 k-points, spin-polarised) and 18 s (144 k-points) on 4 vCPUs (Intel Xeon).", "r²SCAN+rVV10 relaxation (10 atoms, 32 k-points, 7 steps): 22 s on 4 vCPUs (Intel Xeon).", "r²SCAN+rVV10 single point with band energies (10 atoms, 32 k-points, bands at 54 k-points): 8 s on 16 vCPUs (Intel Xeon).", "r²SCAN+rVV10 single point with band energies (10 atoms, 32 k-points, bands at 18 k-points): 17 s on 4 vCPUs (Intel Xeon).", "Together these used 8.3 vCPU-minutes."]}}